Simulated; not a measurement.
{"fragment": "SiI3OH", "formula": "SiHOI3", "face": "tetragonal MoSi₂(110)", "about": "Part of a network of reactions for the thermal atomic layer deposition of MoSi2 on itself. The slab was cut from the crystal at rev-vdW-DF2's lattice (a = 3.215, c = 7.867 Å), and is 6.8 Å thick, with its lowest 50% of atoms held and Mo and Si outermost. In rev-vdW-DF2 its surface energy is 8% above that of the lowest face that was tried, (112), at chemical potentials midway between those of the film's equilibria with its two neighbouring solids. In rev-vdW-DF2's tests of this slab with Cl, CO and an adatom, a finer k-mesh than the energies' moved an energy of adsorption by up to 0.005 eV (0.2%), a wider cell (where the site was the same) by 0.007 eV (0.3%), and more held layers by 0.04 eV (2.1%), where the percentages are of those energies' mean size. The film is taken to be this form of the crystal, though it may grow in another, or be amorphous.", "method": "Plane-wave PAW DFT. rev-vdW-DF2 made the structures and vibrations, from starts that learned potentials proposed, and r²SCAN+rVV10, optB88-vdW and RPBE are single points on those structures. optB88-vdW is close kin to rev-vdW-DF2, so their agreement shows little, and RPBE has no dispersion, so it binds large fragments too weakly. A star marks what is adsorbed. Each fragment is alone in its cell on a clean face, where a film that grows is crowded and rough. Energies are electronic, with no zero-point energy unless they say so. The slab is Mo28Si56, with its lowest 42 atoms held, in a cell of 1.25 nm² by 25 Å, with a dipole correction. Its k-mesh is 2×2 shifted for structures and 3×3 for energies, which are extrapolated from a Gaussian smearing of 0.2 eV. Each energy had a search for lower electronic states. rev-vdW-DF2's also tested for a magnet, and the other methods have spin only where it found one. Free molecules and solids were relaxed in rev-vdW-DF2 too, in cells and meshes of their own, and each method has one cutoff for them and the slab. Atoms count as bonded within 1.22 times the sum of their covalent radii plus 0.1 Å, and hollows of different stacking aren't told apart. Wavenumbers are with the slab held still, so by the reduced mass the stretch of a bond to one of its atoms is too low, by up to about half where that atom is much the lighter.", "search": "The learned potential PET-MAD relaxed 112 starts, which were made by bringing the free molecule down onto the face, and as that could put its centre on the slab, 72 more that were docked. It then tried 96 changes to the lowest. Another learned potential relaxed 144 more starts. DFT relaxed 3 of the proposed structures.", "known_errors": ["Against 9 binding energies of H, O and small molecules on Ru, Rh and Ir, derived from measurements, the mean absolute error was 0.33 eV (29% of the mean size) in rev-vdW-DF2, 0.49 (43%) in r²SCAN+rVV10, 0.33 (29%) in optB88-vdW and 0.29 (25%) in RPBE. In rev-vdW-DF2, all of them were too strong. RPBE's error is mostly that of NH₃ and two alkanes, which it binds too weakly or not at all. In rev-vdW-DF2, 7 differences between them of over 0.2 eV (0.61 on average) were 25% off, and 100% had the right sign. So rev-vdW-DF2 missed our pass mark (0.2 eV and 25%, with differences under 50% off and 85% right in sign). Trends between faces are barely tested. No measured case had a halogen, a precursor or a large ligand, or was on Mo or a compound.", "A random 75 early fragments were searched again, about three times as hard and from another seed. In rev-vdW-DF2 that found a state over 0.1 eV lower (3% of a mean formation energy) in 6 of them, by at most 0.8 eV. The larger ones among them had had about 50 to 65 starts on PET-MAD, where later ones have 112."], "first_starts_that_became_something_else_on_PET-MAD": {"SiOH* + 3 I*": 1}, "adsorption_energy_eV": {"reaction": "SiI3OH(g) → SiI3OH*", "rev-vdW-DF2": -3.02, "r²SCAN+rVV10": -2.9, "optB88-vdW": -3.03, "RPBE": -1.32, "range": "1.71 eV, 67% of their mean size (0.13 eV without RPBE)", "signs": "agree"}, "formation_energy_eV": {"reaction": "H2O(g) + SiH4(g) + 3 HI(g) → SiI3OH* + 4 H2(g)", "rev-vdW-DF2": -5.83, "r²SCAN+rVV10": -5.85, "optB88-vdW": -5.93, "RPBE": -3.74, "range": "2.19 eV, 41% of their mean size (0.10 eV without RPBE)", "signs": "agree"}, "desorption": {"about": "Whole, by detailed balance with an ideal gas, assuming that every collision sticks with no barrier, on 15 sites a nm². It may react sooner. The adsorbate's atoms vibrate harmonically on a rigid slab, with imaginary modes and those under 50 cm⁻¹ raised to that, which understates the entropy of what is loosely bound.", "°C": [200, 300, 400], "rev-vdW-DF2_zero_point_change_on_adsorbing_eV": -0.0, "free_energy_of_adsorption_at_10_Pa_eV": {"rev-vdW-DF2": [-1.59, -1.31, -1.03], "r²SCAN+rVV10": [-1.47, -1.19, -0.91], "optB88-vdW": [-1.61, -1.32, -1.04], "RPBE": [0.1, 0.39, 0.67]}, "log10_rate_constant_per_s": {"rev-vdW-DF2": [-13.4, -8.0, -4.2], "r²SCAN+rVV10": [-12.1, -6.9, -3.3], "optB88-vdW": [-13.5, -8.1, -4.3], "RPBE": [4.7, 6.9, 8.5], "range": [18.2, 15.0, 12.8], "range_without_RPBE": [1.4, 1.2, 1.0]}}, "in_rev-vdW-DF2": {"bonded": "Si to 1 Si; I to 1 Mo (×3)", "bonds_to_the_slab_Å": {"Si3–Si(s)": [2.57], "I4–Mo(s)": [2.83], "I5–Mo(s)": [2.85], "I6–Mo(s)": [2.84]}, "own_bonds_Å": {"O1–H2": 0.97, "O1–Si3": 1.67, "Si3–I4": 2.69, "Si3–I5": 2.76, "Si3–I6": 2.76}, "bader_charge_e": -0.6, "bader_charges_e": {"O1": -1.38, "H2": 0.57, "Si3": 1.33, "I4": -0.35, "I5": -0.39, "I6": -0.38}, "work_function_eV": {"clean": 4.45, "with_it": 4.56}, "d_band_centre_of_the_bonded_atoms_when_clean_eV": -0.11, "largest_move_of_a_slab_atom_Å": 0.31, "wavenumbers_cm-1": "24 27 31 50 57 89 100 103 109 165 181 187 225 253 281 760 833 3689", "poses_and_their_eV_above_it_on_the_structures_mesh": [["Si to 1 Si; I to 1 Mo (×3)", 0.0], ["O to 1 Mo; Si to 1 Si; I to 1 Mo (×2)", 0.3], ["O to 1 Mo; Si to 1 Si; I to 1 Mo (×2)", 0.32]], "structure_Å": "O1 0.00 0.00 4.54; H2 0.25 -0.80 5.04; Si3 0.05 -0.10 2.88; I4 -0.77 2.46 2.77; I5 2.74 -0.67 2.81; I6 -1.67 -2.26 2.78; Si(s) 0.00 -0.13 0.31; Mo(s) -0.83 2.38 -0.06; Mo(s) 2.64 -0.64 -0.05; Mo(s) -1.70 -2.15 -0.05"}, "run_times": ["a search for a fragment's poses with the learned potential PET-MAD (90 atoms): 1,067 s on 16 vCPUs (AMD EPYC).", "relaxations with a learned potential, and not DFT (90 atoms): 25 s on one shared H100.", "rev-vdW-DF2 relaxation of a slab, 4 runs (84 to 90 atoms): 23 to 186 s each on 16 vCPUs (AMD EPYC, Intel Xeon).", "rev-vdW-DF2 single point on a slab, with a search for lower electronic states, 3 runs (84 to 90 atoms): 23 to 399 s each on 16 vCPUs (AMD EPYC, Intel Xeon).", "r²SCAN+rVV10 single point on a slab, with a search for lower electronic states, 2 runs (84 to 90 atoms): 89 to 178 s each on 16 vCPUs (AMD EPYC).", "optB88-vdW single point on a slab, with a search for lower electronic states, 2 runs (84 to 90 atoms): 34 to 137 s each on 16 vCPUs (AMD EPYC, Intel Xeon).", "RPBE single point on a slab, with a search for lower electronic states, 2 runs (84 to 90 atoms): 37 to 45 s each on 16 vCPUs (AMD EPYC, Intel Xeon).", "rev-vdW-DF2 force constants of an adsorbate by finite differences in the DFT code (90 atoms): 720 s on 16 vCPUs (Intel Xeon)."]}